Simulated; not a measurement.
{"formula": "CeB4", "space_group": "P4/mbm", "property": "relaxed structure and ground state", "method": {"name": "r²SCAN+rVV10", "program": "dft", "in_general": "The crystal is relaxed with density functional theory in a plane-wave PAW code, using r²SCAN+rVV10, with spin. That is r²SCAN, a meta-GGA functional, with the nonlocal rVV10 term for dispersion forces. DFT starts from a learned potential's guess (PET-MAD or PET-OMat) where that lies near the starting structure, and from the starting structure too where the guess goes far. A few collinear magnetic orders are tried wherever a moment survives, and the relaxation keeps the starting symmetry unless such an order lowers it. All this is at 0 K, for perfectly ordered crystals, without zero-point energy, spin–orbit coupling or a Hubbard U."}, "notes": ["r²SCAN leaves the 4f electron of trivalent Ce at the Fermi level, which can make an insulator a metal. A partly filled 4f shell has several states in r²SCAN, and a calculation can end in one that is up to 0.1 eV per atom above the lowest.", "This is the lowest state found from 12 collinear starts."], "caution": "Some of these results are doubtful; see the notes after them.", "structure": {"cell": {"a": 7.166, "c": 4.068}, "sites": [["Ce", "4g", 0.1866, 0.6866, 0], ["B", "4e", 0, 0, 0.202], ["B", "4h", 0.4117, 0.9117, 0.5], ["B", "8j", 0.0386, 0.1758, 0.5]], "relaxed_in": "r²SCAN+rVV10", "starting_structure": "a measured one from the Crystallography Open Database", "before_relaxation": {"space_group": "P4/mbm", "cell": {"a": 7.203, "c": 4.101}, "sites": [["Ce", "4g", 0.1855, 0.6855, 0], ["B", "4e", 0, 0, 0.202], ["B", "4h", 0.412, 0.912, 0.5], ["B", "8j", 0.0388, 0.1745, 0.5]]}}, "values": {"volume_Å3_per_atom": 10.45, "density_g_per_cm3": 5.83, "formation_energy_eV_per_atom": -0.67, "cohesive_energy_eV_per_atom": 6.58, "band_gap_eV": 0.0, "magnetic_order": "ferromagnetic", "net_spin_moment_μB_per_formula_unit": 0.17, "largest_atomic_spin_moment_μB": 0.15}, "measured": ["Measured at an unlisted temperature: a = 7.203 Å and c = 4.101 Å (Zeitschrift für Naturforschung B 62, 896, 2007; COD 7209492). The relaxed volume is 1.8% smaller. In the measured cell, the relaxed fractional coordinates put every atom within 0.02 Å of its measured place."], "notes_on_the_results": {"notes": ["Relaxed CeB₄: space group P4/mbm, 20 atoms in the primitive cell, 10.45 Å³ per atom, 5.83 g/cm³", "Neighbours: Ce has 18 B at 2.74 to 3.06 Å and 5 Ce (4 at 3.70 and 1 at 3.78 Å). B1 has 5 B (1 at 1.64 and 4 at 1.77 Å) and 4 Ce at 2.74 Å. B2 has 3 B (2 at 1.73 and 1 at 1.79 Å) and 6 Ce (4 at 2.92 and 2 at 3.06 Å). B3 has 5 B (1 at 1.73, 2 at 1.77 and 2 at 1.82 Å) and 4 Ce (2 at 2.78 and 2 at 2.83 Å).", "Formation energy: −0.670 eV per atom, from fcc Ce (space group Fm-3m) and α-rhombohedral B (space group R-3m).", "Cohesive energy: 6.58 eV per atom, from free atoms. The elements' own are Ce 4.35, B 6.30. These all leave out spin–orbit coupling, which usually lowers a free atom's energy more than a bound one's, and so would probably lower the crystal's cohesive energy.", "Magnetism: ferromagnetic, with a net moment of 0.17 μB per formula unit (μ₀M = 0.038 T). The moments within atomic spheres, whose radii are about 0.4 of each atom's shortest bond and so grow with it, are Ce 0.15 μB. DFT often gives a metal weak moments that the real one lacks, so these may not be real.", "Band gap (r²SCAN+rVV10): none, so it is a metal. The density of states at the Fermi level, averaged over about 0.1 eV, is 0.56 per eV per atom. Its spin polarisation is 20%, in favour of the majority spin."]}, "run_times": {"this_calculation": ["r²SCAN+rVV10 single point, 2 runs (20 atoms): 14 s (160 k-points, light settings) and 36 s (48 k-points, spin-polarised) on 4 vCPUs (AMD EPYC).", "r²SCAN+rVV10 single point, 15 runs (spin-polarised): from 22 s (20 atoms, 192 k-points, light settings) to 69 s (20 atoms, 160 k-points, light settings) on 16 vCPUs, summing to 11 min.", "r²SCAN+rVV10 relaxation, 2 runs (20 atoms, 180 k-points, spin-polarised, 6 steps): 53 s to 1.9 min each on 16 vCPUs (AMD EPYC).", "r²SCAN+rVV10 single point with band energies (20 atoms, 400 k-points, bands at 128 k-points, spin-polarised): 47 s on 16 vCPUs (AMD EPYC).", "Together these used 4.0 vCPU-hours."]}}